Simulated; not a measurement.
{"formula": "C20H20CdN2O8", "space_group": "P-1", "property": "band gap", "method": {"name": "HSE06, without phonons or spin–orbit coupling, but for the values that name the coupling", "program": "dft", "known_error": "In our tests on 150 semiconductors to which it gave 1 to 4 eV, HSE06 missed the measured gap by 0.3 eV on average, and was up to about 1 eV too narrow in ionic ones."}, "notes": ["Coordinates of k are in the reciprocal axes of the conventional cell."], "values": {"band_gap_eV": 2.63, "gap_type": "indirect, but nearly direct", "valence_top_at": "zone-boundary point k = (0.5, −0.5, 0)", "conduction_bottom_at": "zone-boundary point k = (0.5, −0.5, 0.5)", "least_direct_gap_eV": 2.64, "least_direct_gap_at": "zone-boundary point k = (0.5, −0.5, 0.5)", "band_gap_with_spin_orbit_eV": 2.63}, "structure": {"cell": {"a": 5.702, "b": 8.022, "c": 10.89, "alpha": 105.05, "beta": 97.14, "gamma": 99.75}, "sites": [["N", "2i", 0.0028, 0.1993, 0.1983], ["H", "2i", 0.1316, 0.7714, 0.3889], ["H", "2i", 0.1294, 0.9894, 0.595], ["H", "2i", 0.2377, 0.5568, 0.2591], ["H", "2i", 0.264, 0.2579, 0.9419], ["H", "2i", 0.3082, 0.7284, 0.8701], ["H", "2i", 0.3203, 0.5154, 0.6666], ["H", "2i", 0.3143, 0.146, 0.2838], ["H", "2i", 0.3287, 0.3523, 0.4967], ["H", "2i", 0.389, 0.54, 0.1252], ["H", "2i", 0.4719, 0.1478, 0.9332], ["Cd", "1a", 0, 0, 0], ["C", "2i", 0.0013, 0.4377, 0.437], ["C", "2i", 0.1411, 0.7137, 0.1351], ["C", "2i", 0.1704, 0.7075, 0.7864], ["C", "2i", 0.1771, 0.5884, 0.6701], ["C", "2i", 0.1772, 0.2242, 0.2997], ["C", "2i", 0.1833, 0.3409, 0.4191], ["C", "2i", 0.2947, 0.8694, 0.4369], ["C", "2i", 0.2917, 0.9928, 0.5527], ["C", "2i", 0.3254, 0.6315, 0.2006], ["C", "2i", 0.4943, 0.1244, 0.6162], ["O", "2i", 0.0745, 0.3637, 0.8873], ["O", "2i", 0.2274, 0.8539, 0.1075], ["O", "2i", 0.3502, 0.1838, 0.9848], ["O", "2i", 0.4652, 0.2434, 0.7254]], "relaxed_in": "r²SCAN+rVV10", "starting_structure": "a measured one from the Crystallography Open Database"}, "ground_state": {"method": "r²SCAN+rVV10", "program": "dft", "energy_above_hull_meV_per_atom": 189, "band_gap_eV": 1.8, "magnetic_order": "none"}, "notes_on_the_results": {"notes": ["Spin–orbit coupling doesn't change the gap in r²SCAN on this structure, and so is taken not to change HSE06's.", "The remaining notes are on the crystal's structure and ground state.", "Its volume ends 5% smaller than in the measured structure from which it began. The calculation leaves out thermal and zero-point expansion."]}, "run_times": {"this_property": ["HSE06 single point with band energies (51 atoms, 24 k-points, bands at 5 k-points): 38 s on 32 vCPUs (AMD EPYC).", "r²SCAN single point, 2 runs (51 atoms): 10 s (24 k-points) and 18 s (84 k-points) on 16 vCPUs (AMD EPYC).", "r²SCAN single point with band energies, 2 runs (51 atoms, 24 k-points): 18 s (bands at 67 k-points) and 35 s (bands at 115 k-points) on 16 vCPUs (AMD EPYC).", "r²SCAN+SOC single point with band energies (51 atoms, 24 k-points, with a search for the band edges over many further k-points): 34 s on 16 vCPUs (AMD EPYC).", "Together these used 51 vCPU-minutes.", "Of these, the runs added for a study of the band edges with spin–orbit coupling (methods run: r²SCAN, r²SCAN+SOC) used 31 vCPU-minutes.", "A calculation may also rest on runs that weren't added for it."]}}